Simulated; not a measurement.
{"formula": "LaGaOSe2", "space_group": "Pca2_1", "property": "effective masses", "method": {"name": "r²SCAN without spin–orbit coupling or phonons, as the bare bands' conductivity masses, averaged over each edge's carriers at 300 K", "program": "The DFT code and BoltzTraP2 26.3.1", "known_error": "In our tests against HSE06 with spin–orbit coupling, r²SCAN's mean masses were 8% off for the electrons of 12 semiconductors and 13% off for the holes of nine, which were mostly too light."}, "notes": ["A carrier's mass is the harmonic mean over directions.", "The distance to the next band is the least at one k-point, among the states within 0.1 eV of the edge.", "The remaining notes are on the crystal's structure and ground state.", "The gap in r²SCAN is typically 20 to 30% too narrow, by our tests."], "values": {"electron_mass_mₑ": 1.5, "electron_masses_by_direction_mₑ": {"along c": 0.99, "along a": 1.1, "along b": 11}, "electron_density_of_states_mass_mₑ": 1.6, "effective_density_of_conduction_states_at_300_K_per_cm3": 5.1e+19, "conduction_bottom_at": "Γ", "distance_to_the_next_conduction_band_eV": 0.37, "hole_mass_mₑ": 1.0, "hole_masses_by_direction_mₑ": {"along a": 0.91, "along c": 0.99, "along b": 1.2}, "hole_density_of_states_mass_mₑ": 1.2, "effective_density_of_valence_states_at_300_K_per_cm3": 3.3e+19, "valence_top_at": "Γ", "distance_to_the_next_valence_band_eV": 0.01}, "structure": {"cell": {"a": 6, "b": 12.294, "c": 5.978}, "sites": [["La", "4a", 0.0025, 0.0953, 0], ["Ga", "4a", 0.0787, 0.3985, 0.4099], ["O", "4a", 0.2507, 0.9986, 0.7469], ["Se", "4a", 0.0068, 0.7795, 1.0021], ["Se", "4a", 0.0279, 0.4155, 1.0062]], "relaxed_in": "r²SCAN", "starting_structure": "a calculated one from the Materials Project"}, "ground_state": {"method": "r²SCAN", "program": "dft", "energy_above_hull_meV_per_atom": 0, "magnetic_order": "none"}, "run_times": {"this_property": ["r²SCAN single point with band energies, 6 runs (20 atoms, 24 k-points): from 22 s (bands at 36 k-points) to 1.9 min (bands at 320 k-points) on 16 vCPUs (AMD EPYC), summing to 6.5 min.", "BoltzTraP2, band interpolation and Boltzmann transport (20 atoms, 7 bands, 340 irreducible k-points): 9 s on 4 vCPUs (AMD EPYC).", "Together these used 1.8 vCPU-hours."]}}